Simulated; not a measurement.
{"formula": "Ti4ZnGaC2", "space_group": "P-6m2", "property": "relaxed structure and formation energy", "method": {"name": "r²SCAN", "program": "dft", "known_error": "On alloys and other crystals with few anions or none in our tests, it missed measured formation enthalpies by 0.05 eV per atom and volumes by 1.5% on average. Its competing phases and elements may have used any of our builds. Put on one zero, their energies agreed within 0.13 meV per atom in nine of ten, but about one magnetic run in fifty ended in another state."}, "notes": ["A learned potential took the relaxation's first steps, and DFT finished it. No distortion of lower symmetry was looked for, except any that an order of spins or orbitals brings, so the crystal may be unstable against one.", "The hull is built from a list of measured and predicted phases of these elements, in the same method. Most of those were relaxed by a learned potential and then loosely by DFT, which in a few left the potential's cell as it was.", "In our tests the cohesive energies of 22 transition metals missed by 0.4 eV per atom on average, and a compound carries its elements' errors in proportion.", "The states at the Fermi level are averaged over about 0.1 eV.", "A label such as Ti1 counts that element's sites, in the structure's order.", "Our list of phases has no other structure of this formula, so none was compared."], "structure": {"cell": {"a": 3.055, "c": 13.507}, "sites": [["Ti", "2g", 0, 0, 0.3371], ["Ti", "2h", "1/3", "2/3", 0.1669], ["Zn", "1a", 0, 0, 0], ["Ga", "1d", "1/3", "2/3", 0.5], ["C", "2i", "2/3", "1/3", 0.252]], "relaxed_in": "r²SCAN", "before_relaxation": {"source": "a calculated one from the Open Quantum Materials Database", "space_group": "P-6m2", "cell": {"a": 3.065, "c": 13.568}, "sites": [["Ti", "2g", 0, 0, 0.3365], ["Ti", "2h", "1/3", "2/3", 0.1666], ["Zn", "1a", 0, 0, 0], ["Ga", "1d", "1/3", "2/3", 0.5], ["C", "2i", "2/3", "1/3", 0.2514]]}}, "values": {"formation_energy_eV_per_atom": -0.733, "energy_above_hull_meV_per_atom": 39, "cohesive_energy_eV_per_atom": 5.52, "band_gap_eV": 0.0, "states_at_fermi_level_per_eV_per_atom": 0.45, "unenhanced_sommerfeld_coefficient_mJ_per_K2_per_mol_of_atoms": 1.07, "density_g_per_cm3": 5.33, "volume_Å3_per_atom": 13.65, "magnetic_order": "none", "dimensions_of_bonding": 3, "is_polar": false, "nearest_neighbours_Å": {"Ti–C": 2.11, "Ti–Ga": 2.82, "Ti–Zn": 2.86}, "neighbours": {"Ti1": "3 C at 2.11 Å, 3 Ga at 2.82 Å and 9 Ti (3 at 2.90 and 6 at 3.06 Å)", "Ti2": "3 C at 2.11 Å, 3 Zn at 2.86 Å and 9 Ti (3 at 2.90 and 6 at 3.06 Å)", "Zn": "6 Ti at 2.86 Å and 6 Zn at 3.06 Å [anticuboctahedron]", "Ga": "6 Ti at 2.82 Å and 6 Ga at 3.06 Å [anticuboctahedron]", "C": "6 Ti at 2.11 Å [CTi₆ octahedron, angles 87 to 93°]"}, "lowest_mixture_of_other_formulas": [{"formula": "Ti3GaC2", "space_group": "P6_3/mmc", "share_of_atoms": 0.5, "formation_energy_eV_per_atom": -0.925, "structure_is_by_analogy": true}, {"formula": "Ti3Zn3C", "space_group": "Fd-3m", "share_of_atoms": 0.292, "formation_energy_eV_per_atom": -0.521, "structure_is_from": "the Materials Project"}, {"formula": "Ti3GaC", "space_group": "Cmcm", "share_of_atoms": 0.208, "formation_energy_eV_per_atom": -0.757, "structure_is_from": "OQMD"}], "energy_above_that_mixture_meV_per_atom": 39}, "notes_on_the_results": {"notes": ["Through its 3 C, each Ti shares edges with 3 Ti, and corners with 9 Ti (Ti–C–Ti 93 to 180°). That count leaves out Zn and Ga.", "The formation energy is relative to ω-Ti (lower in r²SCAN than its usual form), hcp Zn, α-Ga and graphite.", "No lower state came from starting with parallel or opposed spins."]}, "run_times": {"relaxation_and_ground_state": ["The learned potential PET-MAD, first guess at the structure, which DFT may not use (8 atoms): 15 s on 4 vCPUs (AMD EPYC).", "r²SCAN single point, 10 runs (8 atoms): from 9 s (432 k-points, light settings) to 17 s (432 k-points, spin-polarised, light settings) on 4 vCPUs (AMD EPYC), summing to 2.2 min.", "r²SCAN single point, 2 runs (16 atoms, 288 k-points, spin-polarised, light settings): 17 to 18 s each on 16 vCPUs (AMD EPYC).", "r²SCAN relaxation (8 atoms, 432 k-points, 6 steps): 22 s on 4 vCPUs (AMD EPYC).", "r²SCAN single point with band energies (8 atoms, 507 k-points, bands at 164 k-points): 23 s on 4 vCPUs (AMD EPYC).", "Together these used 22 vCPU-minutes."]}}